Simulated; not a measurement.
{"material": "amorphous La₄₅Hf₂₇Si₂₀Al₈ oxide", "family": "amorphous high-κ oxides", "design": {"base": "La", "second": "Si", "second_percent": 20, "third": "Al", "third_percent": 8, "fourth": "Hf", "fourth_percent": 27, "nitrogen": 0}, "nominal_atomic_percent": {"Al": 2.93, "Hf": 9.87, "La": 16.45, "O": 63.44, "Si": 7.31}, "method": "One cell of this glass, which learned potentials quenched from the melt and DFT then relaxed. One cell's values scatter about the glass's. Springs kept the hot anions from pairing. So fast a quench leaves more disorder than a real glass has, and the composition may really crystallise or unmix. VASP then calculated the cells in r²SCAN+rVV10 at one k-point, without spin. A cell counts as relaxed if no force is over 0.15 eV/Å. A learned potential proposes how the ions follow a strain or a field, and directions in which it slides are pinned. That can leave one cell's modulus a fifth too high. The moduli are Voigt's averages, an upper bound. Neighbours are counted within 1.32 times the cation's usual distance to its three nearest anions, and their means are over the cations. The mean bond length averages each kind of bond's median. The formation energy is from the elements' crystals and molecules, whose runs had their own cutoff and k-meshes, with no correction. The electrons' responses are plain r²SCAN's. The spectrum is of independent electrons on a finer mesh, with the empty bands raised by HSE06's shift. Tauc's line is fitted where α is 30,000 to 200,000 per cm, and no gap is given where it ends well below the cells' lowest transitions. The index is at 633 nm, from ε∞ in a finite field, with that spectrum's dispersion.", "check_against_measurements": {"summary": "Against measurements on dense films and bulk glasses of oxides and oxynitrides, this method's mean error, and its root-mean-square error in a change, were: density 1% low and 5% (45 cases); Young's modulus 18% low and 21% (29 cases); index 1% high and 3% (34 cases); dielectric constant κ 3% low and 37% (76 cases); Tauc gap 13% low and 23% (31 cases, and 1 with no value). Over amorphous materials of all sorts, they were 1% high and 2% for 50 bond lengths, and 1% high and 13% for 53 coordination numbers. No formation energy or thermal conductivity was compared.", "properties": {"density": {"bar": "met", "least_change_taken_as_resolved": "12%"}, "Young's modulus": {"bar": "missed, with an error in a change of 21% (23% among films), against a bar of 11% and 64% for predicting no change", "least_change_taken_as_resolved": "26%"}, "refractive index": {"bar": "missed, with an error in a change of 4.1% among films, against a bar of 3.5% and 19% for predicting no change", "least_change_taken_as_resolved": "7%"}, "dielectric constant κ": {"bar": "missed, with an error in a change of 37% (45% among films), against a bar of 15% and 90% for predicting no change", "least_change_taken_as_resolved": "57%"}, "Tauc gap": {"bar": "missed, with an error in a change of 23%, against a bar of 9% and 39% for predicting no change", "least_change_taken_as_resolved": "26%"}, "mean bond length": {"bar": "missed, with an error in a change of 2.7% among films, against a bar of 2% and 22% for predicting no change", "least_change_taken_as_resolved": "4%"}, "mean coordination number": {"bar": "missed, with an error in a change of 13% (15% among films), against a bar of 10% and 69% for predicting no change", "least_change_taken_as_resolved": "17%"}}}, "known_limit": "In the comparison with measurements, five of nine films with much La or Zr had a calculated κ of 1.6 to 1.8 times the measured one, though two of LaLuO₃ had a third too little. So a rise in κ that comes from adding either may not be real.", "atoms_in_the_cell": {"Al": 3, "Hf": 10, "La": 17, "O": 64, "Si": 7}, "density_g_per_cm3": 6.122, "youngs_modulus_gpa": 94.219, "mean_coordination": 5.919, "mean_bond_length_angstrom": 2.246, "formation_energy_ev_per_atom": -3.589, "bulk_modulus_gpa": 77.312, "shear_modulus_gpa": 36.325, "failures": [], "structure_from_the_learned_potential": {"cubic_cell_side_angstrom": 11.417, "positions_angstrom": {"Al": [[9.59, 8.424, 9.899], [0.954, 4.138, 5.562], [1.845, 5.096, 10.345]], "Hf": [[2.781, 7.76, 7.961], [10.747, 6.323, 7.544], [2.509, 10.605, 10.104], [4.774, 4.125, 1.457], [8.232, 5.273, 9.38], [2.946, 2.276, 11.112], [1.628, 4.71, 2.404], [11.203, 1.03, 0.736], [3.625, 9.948, 5.047], [8.901, 11.178, 9.132]], "La": [[5.795, 1.729, 8.533], [10.152, 5.987, 0.999], [5.824, 9.456, 10.117], [11.242, 9.979, 6.834], [9.168, 2.454, 7.001], [2.369, 1.366, 3.798], [10.263, 2.602, 3.604], [6.526, 2.199, 4.43], [8.486, 5.94, 5.027], [3.874, 6.422, 4.583], [1.512, 1.821, 7.884], [4.765, 5.055, 9.357], [7.574, 2.203, 0.176], [8.669, 10.134, 1.149], [11.384, 7.745, 4.161], [5.358, 10.285, 2.125], [3.098, 7.376, 0.608]], "O": [[3.61, 0.881, 9.662], [3.596, 5.024, 11.346], [5.391, 7.156, 10.771], [6.802, 3.951, 9.797], [6.766, 11.312, 0.355], [7.627, 10.556, 3.246], [10.316, 8.332, 0.113], [9.843, 0.269, 7.446], [0.356, 2.865, 11.265], [9.66, 6.841, 9.247], [0.261, 4.93, 9.467], [4.666, 3.905, 4.882], [1.217, 5.686, 0.531], [2.617, 6.491, 9.545], [3.582, 9.243, 8.949], [4.588, 3.558, 7.581], [2.507, 4.581, 6.312], [9.492, 4.088, 10.634], [9.211, 4.828, 7.664], [7.952, 6.415, 11.18], [6.847, 2.058, 6.636], [3.127, 2.027, 6.063], [11.149, 10.422, 1.325], [4.458, 6.651, 7.444], [8.013, 1.598, 9.258], [6.867, 10.871, 8.274], [9.826, 7.529, 6.3], [1.605, 6.175, 3.801], [6.288, 8.588, 7.513], [1.405, 9.072, 11.011], [1.4, 3.489, 3.998], [6.28, 6.747, 5.56], [0.456, 1.299, 2.575], [2.443, 3.494, 9.626], [1.856, 10.781, 5.11], [6.748, 8.388, 1.145], [4.126, 8.694, 3.523], [4.002, 9.78, 0.178], [2.901, 3.022, 1.697], [6.832, 6.187, 8.198], [8.167, 9.405, 10.228], [6.205, 2.908, 2.193], [9.994, 9.948, 4.563], [6.101, 5.696, 1.446], [1.384, 11.013, 8.483], [9.582, 6.849, 3.172], [5.067, 10.58, 6.337], [7.69, 10.139, 5.833], [0.138, 2.643, 6.106], [1.772, 0.594, 0.049], [8.761, 0.949, 4.734], [11.007, 4.469, 2.348], [11.201, 5.406, 5.768], [4.891, 2.727, 11.246], [4.339, 0.076, 3.76], [9.754, 0.239, 10.867], [10.258, 9.562, 8.809], [9.411, 1.713, 1.587], [0.819, 7.701, 7.645], [8.396, 3.707, 4.727], [0.795, 8.049, 1.906], [3.609, 5.528, 2.445], [10.85, 2.498, 8.842], [2.961, 8.248, 5.977]], "Si": [[6.572, 6.903, 0.493], [6.014, 7.038, 7.111], [0.275, 9.029, 0.747], [3.779, 3.514, 6.183], [10.934, 3.56, 10.028], [6.493, 10.095, 6.886], [8.586, 10.747, 4.573]]}}, "structure_relaxed_by_dft": {"cubic_cell_side_angstrom": 11.39, "positions_angstrom": {"Al": [[9.553, 8.397, 9.909], [0.961, 4.154, 5.548], [1.854, 5.114, 10.318]], "Hf": [[2.804, 7.76, 7.95], [10.766, 6.306, 7.568], [2.502, 10.577, 10.066], [4.753, 4.065, 1.438], [8.227, 5.263, 9.365], [2.898, 2.298, 11.038], [1.626, 4.666, 2.361], [11.171, 1.064, 0.736], [3.59, 9.89, 5.007], [8.873, 11.155, 9.117]], "La": [[5.744, 1.728, 8.505], [10.127, 5.984, 1.02], [5.802, 9.44, 10.12], [11.18, 9.896, 6.834], [9.112, 2.442, 6.988], [2.356, 1.365, 3.816], [10.248, 2.596, 3.62], [6.516, 2.164, 4.391], [8.516, 5.944, 5.063], [3.86, 6.373, 4.569], [1.459, 1.759, 7.852], [4.762, 5.049, 9.358], [7.575, 2.199, 0.156], [8.647, 10.142, 1.164], [0.031, 7.752, 4.166], [5.339, 10.243, 2.126], [3.065, 7.386, 0.676]], "O": [[3.577, 0.894, 9.609], [3.511, 4.967, 11.326], [5.369, 7.14, 10.748], [6.806, 3.947, 9.796], [6.731, 11.282, 0.342], [7.574, 10.557, 3.258], [10.28, 8.321, 0.149], [9.857, 0.274, 7.449], [0.422, 2.903, 11.241], [9.645, 6.831, 9.231], [0.264, 4.965, 9.433], [4.651, 3.847, 4.837], [1.187, 5.714, 0.529], [2.636, 6.508, 9.528], [3.621, 9.254, 8.91], [4.621, 3.594, 7.549], [2.527, 4.607, 6.268], [9.494, 4.091, 10.642], [9.219, 4.811, 7.652], [7.95, 6.441, 11.137], [6.798, 2.006, 6.599], [3.115, 2.024, 6.096], [11.107, 10.437, 1.299], [4.446, 6.629, 7.419], [7.982, 1.602, 9.203], [6.833, 10.841, 8.265], [9.847, 7.553, 6.34], [1.593, 6.153, 3.737], [6.317, 8.535, 7.521], [1.384, 9.066, 10.963], [1.407, 3.498, 3.992], [6.275, 6.715, 5.536], [0.467, 1.298, 2.565], [2.417, 3.506, 9.533], [1.827, 10.745, 5.097], [6.721, 8.349, 1.187], [4.058, 8.649, 3.46], [3.968, 9.753, 0.198], [2.891, 2.975, 1.691], [6.824, 6.126, 8.169], [8.144, 9.392, 10.232], [6.188, 2.854, 2.159], [9.969, 9.91, 4.513], [6.095, 5.622, 1.388], [1.379, 10.931, 8.44], [9.609, 6.835, 3.184], [5.054, 10.471, 6.289], [7.699, 10.105, 5.848], [0.124, 2.659, 6.077], [1.728, 0.607, 11.383], [8.758, 0.944, 4.746], [10.983, 4.406, 2.305], [11.193, 5.428, 5.761], [4.863, 2.737, 11.17], [4.311, 0.067, 3.756], [9.69, 0.3, 10.855], [10.231, 9.552, 8.843], [9.379, 1.717, 1.609], [0.837, 7.696, 7.674], [8.377, 3.707, 4.718], [0.844, 8.099, 1.915], [3.611, 5.492, 2.428], [10.82, 2.505, 8.844], [2.912, 8.197, 5.932]], "Si": [[6.556, 6.878, 0.49], [6.006, 6.995, 7.094], [0.272, 9.038, 0.742], [3.781, 3.512, 6.172], [10.933, 3.584, 10.011], [6.48, 10.04, 6.882], [8.567, 10.717, 4.573]]}}, "run_times": ["melt and quench on the learned potential PET-MAD-S 1.6 (with VASP's single points, to correct its pressure), 6 runs (96 to 104 atoms): 7,924 to 13,511 s each on 4 vCPUs (AMD EPYC).", "r²SCAN+rVV10 relaxation in VASP, 6 runs (96 to 104 atoms): 446 to 2,473 s each on 16 vCPUs (AMD EPYC, Intel Xeon).", "r²SCAN response to a field in VASP, 4 runs (101 to 104 atoms): 1,740 to 4,808 s each on 16 vCPUs (AMD EPYC, Intel Xeon).", "r²SCAN+rVV10 force constants in VASP, 4 runs (101 to 104 atoms): 623 to 1,380 s each on 16 vCPUs (AMD EPYC, Intel Xeon).", "r²SCAN+rVV10 elastic constants in VASP, 6 runs (96 to 104 atoms): 1,791 to 3,587 s each on 16 vCPUs (AMD EPYC, Intel Xeon).", "HSE06 levels in VASP, 4 runs (101 to 104 atoms): 437 to 583 s each on 16 vCPUs (AMD EPYC).", "r²SCAN optical spectrum in VASP, 4 runs (101 to 104 atoms): 640 to 1,254 s each on 16 vCPUs (AMD EPYC, Intel Xeon).", "r²SCAN response to a field in VASP (again, by damped steps, as the Born charges had missed their sum rule) (101 atoms): 2,585 s on 16 vCPUs (Intel Xeon)."]}